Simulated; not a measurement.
{"formula": "Rb2LiIrF6", "space_group": "Fm-3m", "property": "electric field gradients and quadrupole couplings", "method": {"name": "r²SCAN", "program": "dft", "known_error": "In our tests on 74 crystals, 83 quadrupole couplings of various elements lay typically 10% from the measured ones, and within 25% four times in five, though small ones can be far off."}, "notes": ["The gradients are for atoms at rest. Vzz is the tensor's principal value of largest size.", "Spin–orbit coupling is left out, which can move the gradients at and beside Ir. In our tests it moved some heavy elements' by next to nothing, and Bi's in Bi₂Se₃ by over half.", "The remaining notes are on the crystal's structure and ground state.", "In our tests on compounds of Rh, Ir, Pd, Pt or Au with oxygen or a halogen, the gap in r²SCAN was typically 30 to 50% narrower than HSE06's, which may itself be too wide.", "With spin–orbit coupling a gap in r²SCAN is usually too narrow, so it needn't be nearer the real one than the gap without."], "structure": {"cell": {"a": 8.245}, "sites": [["Rb", "8c", 0.25, 0.25, 0.25], ["Li", "4a", 0, 0, 0], ["Ir", "4b", 0.5, 0.5, 0.5], ["F", "24e", 0.2544, 0, 0]], "relaxed_in": "r²SCAN", "starting_structure": "a calculated one from the Materials Project"}, "values": {"sites": {"Rb": {"Vzz_1e21_V_per_m2": 0.0}, "Li": {"Vzz_1e21_V_per_m2": 0.0}, "Ir": {"Vzz_1e21_V_per_m2": 0.0}, "F": {"Vzz_1e21_V_per_m2": 16.0, "asymmetry": 0.0, "Vzz_axis": "along ⟨100⟩ (along its bonds to Ir and Li)"}}}, "ground_state": {"method": "r²SCAN", "program": "dft", "energy_above_hull_meV_per_atom": 8, "magnetic_order": "none"}, "notes_on_the_results": {"notes": ["Among the atoms of F, Vzz lies along 3 different directions.", "By Löwdin's projections, F's p orbital along the axis of Vzz holds 1.75 electrons, and the two across it 1.97 each on average. These counts move charge from anions to cations, so they compare only between sites with like neighbours, and to about 0.03 electron. In our tests such counts followed large changes of a gradient, but not always those of about 10%."]}, "run_times": {"this_property": ["r²SCAN single point with electric field gradients (10 atoms, 7×7×7 k-mesh): 3 s on 4 vCPUs (AMD EPYC).", "r²SCAN single point (10 atoms, 7×7×7 k-mesh): 3 s on 4 vCPUs (AMD EPYC).", "Together these used 24 vCPU-seconds."]}}